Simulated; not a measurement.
{"formula": "Rb2Al2P2O", "space_group": "C2/m", "property": "refractive index and optical absorption", "method": {"name": "r²SCAN by independent particles, moved to HSE06's gap, without excitons, local fields, phonons or spin–orbit coupling", "program": "dft", "known_error": "In our tests on 54 crystals with direct gaps over 1.2 eV, it missed the refractive index measured below the gap by 3% on average, while Abbe numbers were about a quarter too high, and absorption near the edge was often only half the measured."}, "notes": ["The onsets share the error of HSE06's gap. In our tests on 150 semiconductors to which it gave 1 to 4 eV, HSE06 missed the measured gap by 0.3 eV on average, and was up to about 1 eV too narrow in ionic ones.", "Coordinates of k are in the reciprocal axes of the conventional cell.", "The remaining notes are on the crystal's structure and ground state.", "The gap in r²SCAN is typically 20 to 30% too narrow, by our tests."], "values": {"refractive_index_at_long_wavelengths": 2.24, "electronic_permittivity": 5.01, "refractive_index_at_589_nm": 2.37, "refractive_index_at_589_nm_by_polarisation": {"at 19° from a": 2.14, "at 11° from c": 2.41, "along b": 2.53}, "birefringence_at_long_wavelengths": 0.295, "birefringence_at_589_nm": 0.389, "abbe_number": 13, "onset_of_direct_absorption_at_1_per_μm_eV": 3.32, "onset_above_band_gap_eV": 0.44, "onset_of_direct_absorption_at_10_per_μm_eV": 3.89, "direct_absorption_at_589_nm_per_μm": 0, "efficiency_of_an_ideal_solar_cell_0.5_μm_thick_by_direct_absorption_percent": 2.3}, "structure": {"cell": {"a": 11.508, "b": 3.919, "c": 8.082, "beta": 119.69}, "sites": [["Rb", "4i", 0.4348, 0, 0.6564], ["Al", "4i", 0.1678, 0, 0.0506], ["P", "4i", 0.2072, 0, 0.7822], ["O", "2a", 0, 0, 0]], "relaxed_in": "r²SCAN", "starting_structure": "a guess, made by putting other elements into another crystal's structure, and relaxing or resizing it with learned potentials"}, "ground_state": {"method": "r²SCAN", "program": "dft", "energy_above_hull_meV_per_atom": 4, "magnetic_order": "none"}, "notes_on_the_results": {"notes": ["Every transition is moved up by 0.39 eV, which makes the least direct gap 2.95 eV, as in HSE06. The band gap in HSE06 is 2.88 eV, and without phonons nothing is absorbed between the two.", "The transition across r²SCAN's least direct gap, at the zone-boundary point k = (1, 0, 0), is forbidden or nearly so: its Kane energy 2|p|²/m is under 0.01 eV. The first transition at that point whose mean Kane energy is 1 eV or more lies 1.10 eV higher.", "Direct absorption that is under 1 per μm, but can still matter in a thick piece, begins at the least direct gap of 2.95 eV.", "Some polarisation reaches 1 per μm at 3.22 eV, and at 3.92 eV all of them do, a spread of 0.70 eV. The first polarisation lies along b and the last at 7° from a, 90° apart.", "Up to 10 eV, the mean ε₂, smoothed by 0.1 eV, has a peak of 8.0 at 5.2 eV.", "Sunlight (AM1.5G) offers 2.5 mA/cm² above the band gap of 2.88 eV, of which a film 500 nm thick on a mirror, with no reflection at its front, absorbs 1.0 by direct transitions. With only the radiative loss of a perfect absorber with that gap, a film's efficiency would be 2.3%."]}, "run_times": {"this_property": ["HSE06 single point with band energies (7 atoms, 72 k-points, bands at 2 k-points): 5 s on 16 vCPUs (AMD EPYC).", "r²SCAN single point with independent-particle optics (7 atoms, 108 k-points, 51 bands, k·p interpolation between the k-points): 29 s on 4 vCPUs (Intel Xeon).", "r²SCAN single point with independent-particle optics (7 atoms, 108 k-points, 1 k-point for the optics, 15 empty bands): 9 s on 4 vCPUs (Intel Xeon).", "Together these used 3.9 vCPU-minutes."]}}